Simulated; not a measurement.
{"formula": "Zr(SeO3)2", "space_group": "P2_1/c", "property": "surface energy and band edges", "of": {"face": "(0 0 1)", "termination": "Se (out of SeO), with O at 0.53 Å, O (out of SeO) at 1.20 Å, O at 1.43 Å, Zr at 2.23 Å, O at 3.02 Å, SeO at 3.27 Å, O at 3.82 Å, O at 3.92 Å, SeO at 4.47 Å and O at 4.72 Å beneath it as cut"}, "method": {"name": "r²SCAN on a slab, with HSE06 for the band edges that are marked so", "program": "dft", "known_error": "In our tests on ten faces, ionisation energies were on average 0.4 eV off in HSE06 and 0.8 in r²SCAN, and up to 1.1 and 1.7 too low (MgO), and seven faces' affinities 0.3 and 0.4 eV off on average, and up to 0.9 and 1.2; the surface energy is untested."}, "notes": ["The cut isn't flat, but goes round some atoms.", "The cut breaks 4.6 Se–O (1.70 Å) bonds per nm², for the two new faces together.", "The slab is bare and stoichiometric. A learned potential (PET-OMat) chose its cut and starting positions, from which r²SCAN relaxed it, with its middle held. A reconstruction may have been missed.", "The remaining notes are on the crystal's structure and ground state.", "The gap in r²SCAN is typically 20 to 30% too narrow, by our tests."], "structure": {"cell": {"a": 5.002, "b": 8.705, "c": 7.029, "beta": 110.5}, "sites": [["Zr", "2a", 0, 0, 0], ["Se", "4e", 0.349, 0.1318, 0.662], ["O", "4e", 0.108, 0.0411, 0.7421], ["O", "4e", 0.2375, 0.1832, 0.156], ["O", "4e", 0.3604, 0.641, 0.6215]], "relaxed_in": "r²SCAN", "starting_structure": "a guess, made by putting other elements into another crystal's structure, and relaxing or resizing it with learned potentials", "slab": {"atoms": 54, "thickness_A": 19.8, "surface_cell": {"a": 5.0, "b": 8.7, "gamma": 90.0}}}, "values": {"surface_energy_J_per_m2": 0.3, "ionisation_energy_eV": 6.89, "electron_affinity_eV": 2.56, "ionisation_energy_hse06_eV": 7.47, "electron_affinity_hse06_eV": 2.14, "gap_at_face_eV": 4.33, "tensile_surface_stress_averaged_over_directions_N_per_m": 0.0, "outer_atoms_move_out_from_slab_middle_A": {"Se": -0.25}}, "ground_state": {"method": "r²SCAN", "program": "dft", "energy_above_hull_meV_per_atom": 0, "magnetic_order": "none"}, "notes_on_the_results": {"notes": ["Relaxing forms new Se–O bonds of 1.72 Å in place of severed ones."]}, "run_times": {"this_property": ["The learned potential PET-OMat, first guess at the structure, which DFT may not use (18 atoms): 9 s on 4 vCPUs (Intel Xeon).", "The learned potential PET-OMat, screening and relaxations of candidate slabs, 4 runs: from 2.0 min (at most 128 atoms, 1 face) to 19 min (at most 128 atoms, 12 faces) on 16 vCPUs (AMD EPYC), summing to 30 min.", "r²SCAN relaxation in a fixed cell, 6 runs (cell with vacuum): from 29 s (36 atoms, 8 k-points, 7 steps) to 40 s (54 atoms, 12 k-points, 8 steps) on 16 vCPUs (AMD EPYC), summing to 3.5 min.", "r²SCAN single point, 7 runs (cell with vacuum): from 10 s (36 atoms, 6 k-points) to 23 s (54 atoms, 12 k-points) on 16 vCPUs (AMD EPYC), summing to 2.0 min.", "r²SCAN single point, 5 runs: from 10 s (18 atoms, 36 k-points) to 30 s (36 atoms, 6 k-points, cell with vacuum) on 4 vCPUs (AMD EPYC), summing to 90 s.", "r²SCAN single point with band energies, 3 runs (54 atoms, cell with vacuum): from 35 s (8 k-points, bands at 22 k-points) to 66 s (12 k-points, bands at 29 k-points) on 16 vCPUs (AMD EPYC), summing to 2.8 min.", "r²SCAN single point with band energies (18 atoms, 24 k-points, bands at 1 k-point): 7 s on 4 vCPUs (AMD EPYC).", "HSE06 single point with band energies (18 atoms, 24 k-points, bands at 4 k-points): 18 s on 16 vCPUs (AMD EPYC).", "HSE06 single point, 3 runs (36 atoms, 6 k-points, cell with vacuum): 35 to 70 s each on 16 vCPUs (AMD EPYC), summing to 2.7 min.", "Together these used 11 vCPU-hours.", "These runs were for 3 cuts of its faces together."]}}